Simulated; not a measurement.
{"formula": "V3Pd7", "space_group": "C2/m", "property": "relaxed structure and formation energy", "method": {"name": "r²SCAN", "program": "dft", "known_error": "On magnetic metals in our tests, it missed measured formation enthalpies by 0.08 eV per atom and volumes by 2% on average. Its competing phases and elements may have used any of our builds. Put on one zero, their energies agreed within 0.13 meV per atom in nine of ten, but about one magnetic run in fifty ended in another state."}, "notes": ["A learned potential took the relaxation's first steps, and DFT finished it. No distortion of lower symmetry was looked for, except any that an order of spins or orbitals brings, so the crystal may be unstable against one.", "The hull is built from a list of measured and predicted phases of these elements, in the same method. Most of those were relaxed by a learned potential and then loosely by DFT, which in a few left the potential's cell as it was.", "In our tests the cohesive energies of 22 transition metals missed by 0.4 eV per atom on average, and a compound carries its elements' errors in proportion.", "The states at the Fermi level are averaged over about 0.1 eV.", "A label such as V1 counts that element's sites, in the structure's order.", "The formation energy is relative to bcc V and fcc Pd (ferromagnetic in r²SCAN, unlike the real metal; the moments lower that metal by about 10 meV per Pd atom).", "Our list of phases has no other structure of this formula, so none was compared.", "r²SCAN can give a metal moments that are too large, or that the real one lacks, and can choose the wrong order."], "values": {"formation_energy_eV_per_atom": -0.276, "energy_above_hull_meV_per_atom": 23, "cohesive_energy_eV_per_atom": 4.55, "band_gap_eV": 0.0, "states_at_fermi_level_per_eV_per_atom": 0.78, "unenhanced_sommerfeld_coefficient_mJ_per_K2_per_mol_of_atoms": 1.85, "density_g_per_cm3": 10.2, "volume_Å3_per_atom": 14.61, "magnetic_order": "antiferromagnetic", "kind_of_order_is_decided_in_this_method": true, "net_moment_μB_per_formula_unit": 0.0, "dimensions_of_bonding": 3, "is_polar": false, "nearest_neighbours_Å": {"V–Pd": 2.69}, "neighbours": {"V1": "12 Pd at 2.71 to 2.79 Å [cuboctahedron]", "V2": "10 Pd at 2.69 to 2.76 Å and 2 V at 2.81 Å [cuboctahedron]", "Pd1": "4 V (2 at 2.73 and 2 at 2.74 Å) and 8 Pd (4 at 2.74 and 4 at 2.76 Å) [cuboctahedron]", "Pd2": "5 V at 2.69 to 2.76 Å and 7 Pd (2 at 2.73, 3 at 2.77 and 2 at 2.79 Å) [cuboctahedron]", "Pd3": "5 V (3 at 2.70 and 2 at 2.79 Å) and 7 Pd at 2.73 to 2.77 Å [cuboctahedron]", "Pd4": "4 V (2 at 2.71 and 2 at 2.76 Å) and 8 Pd at 2.73 to 2.77 Å [cuboctahedron]"}, "lowest_mixture_of_other_formulas": [{"formula": "VPd2", "space_group": "Immm", "share_of_atoms": 0.6, "formation_energy_eV_per_atom": -0.314, "structure_is_from": "the Materials Project"}, {"formula": "VPd3", "space_group": "I4/mmm", "share_of_atoms": 0.4, "formation_energy_eV_per_atom": -0.278, "structure_is_from": "the Materials Project"}], "energy_above_that_mixture_meV_per_atom": 23}, "structure": {"cell": {"a": 14.006, "b": 3.888, "c": 5.48, "beta": 101.7}, "sites": [["V", "2a", 0, 0, 0], ["V", "4i", 0.1989, 0, 0.6074], ["Pd", "2c", 0, 0, 0.5], ["Pd", "4i", 0.2011, 0, 0.1103], ["Pd", "4i", 0.3957, 0, 0.6892], ["Pd", "4i", 0.4027, 0, 0.1948]], "relaxed_in": "r²SCAN", "before_relaxation": {"source": "a calculated one from the Alexandria database", "space_group": "C2/m", "cell": {"a": 14.044, "b": 3.911, "c": 5.502, "beta": 101.59}, "sites": [["V", "2a", 0, 0, 0], ["V", "4i", 0.2, 0, 0.6075], ["Pd", "2c", 0, 0, 0.5], ["Pd", "4i", 0.201, 0, 0.112], ["Pd", "4i", 0.3951, 0, 0.6884], ["Pd", "4i", 0.4032, 0, 0.1941]]}}, "notes_on_the_results": {"notes": ["The relaxed crystal is itself among the listed phases, one from Alexandria."]}, "run_times": {"relaxation_and_ground_state": ["The learned potential PET-OMat, first guess at the structure, which DFT may not use (10 atoms): 6 s on 4 vCPUs (Intel Xeon).", "r²SCAN single point, 3 runs (spin-polarised): from 3 s (10 atoms, 72 k-points) to 5 s (20 atoms, 144 k-points, light settings) on one H100 GPU, summing to 12 s.", "r²SCAN single point, 10 runs: from 10 s (10 atoms, 240 k-points, light settings) to 2.6 min (20 atoms, 120 k-points, spin-polarised, light settings) on 4 vCPUs (Intel Xeon), summing to 11 min.", "r²SCAN single point, 8 runs (spin-polarised): from 12 s (10 atoms, 240 k-points, light settings) to 93 s (20 atoms, 120 k-points, light settings) on 16 vCPUs, summing to 4.5 min.", "r²SCAN relaxation (10 atoms, 280 k-points, spin-polarised, 5 steps): 31 s on 16 vCPUs (AMD EPYC).", "r²SCAN relaxation (20 atoms, 140 k-points, spin-polarised, 4 steps): 5 s on one H100 GPU.", "r²SCAN single point with band energies (20 atoms, 315 k-points, bands at 214 k-points, spin-polarised): 2.0 min on 16 vCPUs (AMD EPYC).", "r²SCAN single point with band energies (20 atoms, 315 k-points, bands at 213 k-points, spin-polarised): 6 s on one H100 GPU.", "Together these used 2.6 vCPU-hours and 23 s of an H100."]}}